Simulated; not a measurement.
{"formula": "MnGeF6", "space_group": "R-3", "property": "magnetic ground state among collinear orders", "method": {"name": "r²SCAN+U (U = 1.7 eV on Mn)", "program": "dft", "known_error": "On oxides and halides with a U in our tests, it told rightly whether a magnet has a net moment or is an antiferromagnet in 158 of 184, missed measured ordered moments by 0.3 μB on average, and gave an order to 10 of 11 that really have none. Its competing phases and elements may have used any of our builds. Put on one zero, their energies agreed within 0.13 meV per atom in nine of ten, but about one magnetic run in fifty ended in another state."}, "notes": ["The moments are spins alone, and a site's is that within a sphere whose radius is about 0.4 of its atom's shortest bond.", "In our tests on five chlorides and bromides, the gap in r²SCAN with a U was up to 1.5 eV too narrow. We have tested no fluoride, whose gap may be several eV too narrow."], "caution": "Some of these results are doubtful; see the notes after them.", "values": {"magnetic_order": "antiferromagnetic", "kind_of_order_is_decided_in_this_method": true, "net_moment_μB_per_formula_unit": 0.0, "site_moments_μB": {"Mn": [4.29, -4.29]}, "list_of_orders": [{"order": "the ground state's order (spins opposed in 2/3 of the Mn–Mn pairs at 5.08 Å and 2/3 at 5.42 Å)", "energy_meV_per_magnetic_atom": -1.8}, {"order": "spins opposed in none of the Mn–Mn pairs at 5.08 Å and all at 5.42 Å", "energy_meV_per_magnetic_atom": -1.7}, {"order": "spins opposed in 2/3 of the Mn–Mn pairs at 5.08 Å and 1/3 at 5.42 Å", "energy_meV_per_magnetic_atom": -1.2}, {"order": "parallel spins", "energy_meV_per_magnetic_atom": 0}]}, "structure": {"cell": {"a": 5.083, "c": 13.656}, "sites": [["Mn", "3a", 0, 0, 0], ["Ge", "3b", 0, 0, 0.5], ["F", "18f", 0.0312, 0.3927, 0.243]], "relaxed_in": "r²SCAN+U (U = 1.7 eV on Mn)", "starting_structure": "a calculated one from the Alexandria database"}, "ground_state": {"method": "r²SCAN+U", "program": "dft", "energy_above_hull_meV_per_atom": 0}, "notes_on_the_results": {"notes": ["By their coarse meshes of k-points, the list's energies can be several meV off.", "Spins are opposed in 2/3 of the Mn–Mn pairs at 5.08 Å and in 2/3 at 5.42 Å. The spins form alternating (012) layers, 3.7 Å apart.", "This is the lowest state found from four collinear starts. The list's distances and energies, per Mn, are from rougher runs with fewer k-points, on the structure relaxed from parallel spins. With the full k-points, and relaxed only where that promised a gain, this state lies 1.8 meV per Mn below parallel spins. Relaxing this order promised next to no gain, so its structure is the one to which the parallel start relaxed."]}}